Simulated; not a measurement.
{"formula": "Sr2Pd4GaSn3", "space_group": "P-4m2", "property": "Mössbauer parameters", "of": {"nucleus": "119Sn"}, "method": {"name": "r²SCAN", "program": "dft", "known_error": "In our tests its isomer shifts missed 27 measured ones by 0.12 mm/s on average, and its splittings were typically a quarter off, and too large for tin(II)."}, "notes": ["The parameters are for atoms at rest. Velocities are for the γ ray of 23.87 keV. The splitting has the sign of eQVzz, for the excited level's tabulated quadrupole moment Q of −132 mb (Stone, IAEA, INDC(NDS)-0833, 2021). A site's number counts its element's sites in the structure's order.", "The isomer shift is against CaSnO₃ or SnO₂, from the density at the nucleus by a straight line that is fitted to the measured shifts of 27 sites. How well it ranks similar crystals hasn't been tested.", "Spin–orbit coupling is left out, which can move the gradients at and beside Sn. In our tests it moved some heavy elements' by next to nothing, and Bi's in Bi₂Se₃ by over half."], "values": {"sites": {"Sn1": {"isomer_shift_mm_per_s": 1.81, "quadrupole_splitting_mm_per_s": 0.8, "Vzz_1e21_V_per_m2": -9.65, "asymmetry": 0, "Vzz_axis": "along c"}, "Sn2": {"isomer_shift_mm_per_s": 1.83, "quadrupole_splitting_mm_per_s": -0.08, "Vzz_1e21_V_per_m2": 0.97, "asymmetry": 0.31, "Vzz_axis": "along c (towards a neighbouring Pd)"}}, "mean_isomer_shift_mm_per_s": 1.83}, "structure": {"cell": {"a": 4.594, "c": 10.672}, "sites": [["Sr", "2g", 0, 0.5, 0.2504], ["Pd", "1a", 0, 0, 0], ["Pd", "1b", 0.5, 0.5, 0], ["Pd", "2g", 0, 0.5, 0.623], ["Ga", "1c", 0.5, 0.5, 0.5], ["Sn", "1d", 0, 0, 0.5], ["Sn", "2g", 0, 0.5, 0.8739]], "relaxed_in": "r²SCAN", "starting_structure": "a calculated one from the Alexandria database"}, "ground_state": {"method": "r²SCAN", "program": "dft", "energy_above_hull_meV_per_atom": 26, "magnetic_order": "none"}, "notes_on_the_results": {"notes": ["At Sn2, a coarser mesh of k-points changes the quadrupole splitting by 0.01 mm/s.", "By Löwdin's projections, Sn1's valence shell holds 1.31 s and 2.71 p electrons, of which the p orbital along the axis of Vzz holds 1.03 electrons, and the two across it 0.84 each on average; Sn2's valence shell holds 1.36 s and 2.80 p electrons, of which the p orbital along the axis of Vzz holds 0.91 electrons, and the two across it 0.95 each on average. These counts move charge from anions to cations, so they compare only between sites with like neighbours, and to about 0.03 electron. In our tests an imbalance of under 0.2 electron followed the gradient poorly. In a few test crystals an s electron was worth about +3.6 mm/s of shift, and a p electron −0.4."]}, "run_times": {"this_property": ["r²SCAN single point with electric field gradients (10 atoms, 1,690 k-points): 24 s on 16 vCPUs (AMD EPYC).", "r²SCAN single point with electric field gradients (10 atoms, 784 k-points): 44 s on 4 vCPUs (AMD EPYC).", "r²SCAN single point (10 atoms, 384 k-points): 51 s on 4 vCPUs (AMD EPYC).", "Together these used 13 vCPU-minutes."]}}